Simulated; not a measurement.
{"formula": "Y3Pd5Cu2", "space_group": "P4/mbm", "property": "optical response and colour of a metal", "method": {"name": "r²SCAN", "program": "dft", "known_error": "In our tests on 21 metals, its reflectance near 633 nm missed the measured one by 4 percentage points in the median, but by 19 to 28 in copper, TiN and AuAl₂, and in an earlier test by 38 in VN."}, "notes": ["The spectrum is that of independent particles, without local fields or spin–orbit coupling. The free electrons' damping isn't calculated, but taken as 0.1 eV. The transitions between bands are smeared by 0.1 eV, and their lifetimes, which would smooth peaks and dips, are left out.", "A reflectance is a flat surface's at normal incidence, and the colour is that of its mirror reflection in daylight. They and ε are means over polarisations. The film is free-standing and has that mean ε, and the sunlight is AM1.5G. The sphere is far smaller than the wavelength, and a value for a range is a mean over photon energy.", "r²SCAN puts the filled d bands of Cu too high, so any transitions from them begin too low, in a true metal by some tenths of an eV.", "The lowest plasmon is taken as the first energy at which ε₁ rises through zero with an ε₂ under 2, or under 5 if that zero is sharp. The strongest peak of energy loss can lie far higher. Over 8 eV ε₁ often grazes zero, so the plasmon can be many eV wide, and another zero could have counted. Its energy hasn't been tested against measurement."], "values": {"unscreened_plasma_energy_of_free_electrons_eV": 3.48, "least_unscreened_plasma_energy_over_polarisations_eV": 2.78, "polarisation_of_plasmon_and_onset": "along c", "lowest_plasmon_eV": 9.68, "interband_onset_eV": null, "reflectance_percent": {"450 nm": 46, "550 nm": 55, "633 nm": 58, "650 nm": 59}, "permittivity_at_633_nm": {"ε1": -5.8, "ε2": 16}, "interband_ε2": {"0.5 eV": 84, "0.75 eV": 53, "1 eV": 41, "1.25 eV": 31, "1.5 eV": 22, "2 eV": 15, "3 eV": 9.3, "5 eV": 7.0}, "plasmonic_quality_−ε1/ε2_at_633_nm": 0.37, "colour_CIELAB": {"L*": 79, "a*": -1, "b*": 8, "C*": 8}, "sunlight_absorbed_by_an_opaque_piece_percent": 39, "daylight_through_a_10_nm_film_percent": 31, "width_of_hyperbolic_range_eV": 0.0, "absorption_of_a_small_sphere_in_water_um2_per_um3": {"400 to 700 nm": 22, "700 to 1350 nm": 5.2}, "mean_interband_ε2_from_800_to_2500_nm": 43}, "structure": {"cell": {"a": 9.637, "c": 3.883}, "sites": [["Y", "2a", 0, 0, 0], ["Y", "4g", 0.1737, 0.6737, 0], ["Pd", "2c", 0, 0.5, 0.5], ["Pd", "8j", 0.0731, 0.2137, 0.5], ["Cu", "4g", 0.3805, 0.8805, 0]], "relaxed_in": "r²SCAN", "starting_structure": "a calculated one from the Alexandria database"}, "ground_state": {"method": "r²SCAN", "program": "dft", "energy_above_hull_meV_per_atom": 42, "magnetic_order": "none"}, "notes_on_the_results": {"notes": ["The free electrons' plasma energy is 3.48 eV (2.8 across c and 4.6 along c). The plasmon is given for light polarised along c, where the crystal conducts best. That polarisation's ε₁ first rises through zero at 3.38 eV, but with an ε₂ of 6.6 that is too damped to count as a plasmon. The lowest zero that is sharp, or has little loss, is the plasmon at 9.68 eV.", "For light polarised along c, the ε₂ of the transitions between bands is already over 1 at 0.3 eV, the lowest energy that is looked at, so no onset is given. A clear window, in which it stays under 1 just above the plasmon, is looked for only where the plasmon lies under 5 eV.", "At 633 nm, depending on the polarisation, it reflects 56% across c and 63% along c, a contrast of 8 points by the unrounded values.", "The absorption of a small sphere of it in water has no strong, clear peak between 0.5 and 5 eV, but rises to 73 μm² per μm³ by 5 eV. The sphere's plasmon needs ε₁ near −3.5 and a small ε₂.", "From 3.89 eV to 4.31 eV, ε₁ is negative for one polarisation and positive for another, and that is the widest of several such stretches. But to count as hyperbolic it has to be larger in size than ε₂ in both, and no such range is 0.05 eV wide. Within that stretch it comes nearest at 4.16 eV, where ε is −1.3 + 9.8i across c and 1.2 + 9.3i along c."]}, "run_times": {"this_property": ["r²SCAN single point with independent-particle optics (20 atoms, 192 k-points, 96-point k-mesh for the optics, 352 bands, k·p interpolation between the k-points): 9.8 min on 4 vCPUs (Intel Xeon)."]}}